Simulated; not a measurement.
{"formula": "Ba3LaTe4", "space_group": "Cmmm", "property": "surface energy and work function", "of": {"face": "(0 1 0)", "terminations": ["Te, with 2 Ba at 0.13 Å beneath it as cut", "BaLaTe2, with Te at 3.30 Å beneath it as cut"]}, "method": {"name": "r²SCAN+rVV10 on a slab", "program": "dft", "known_error": "In our r²SCAN tests, work functions were 0.2 eV too low on average and up to 0.7 (37 faces of 16 crystals), and five elements' mean surface energies within 21% of measurement; compounds' are untested."}, "notes": ["The surface stress is rough: in our test on one face of a metal, it went from 0.8 to 1.9 N/m with the mesh and the thickness.", "The cut breaks 6.4 Ba–Te (3.43 to 3.55 Å) and 2.1 La–Te (3.30 Å) bonds per nm², for the two new faces together.", "The slab's two sides differ, so its energy and stress are their means, and any pair of numbers is in the order of the terminations.", "The slab is bare and stoichiometric. A learned potential (PET-OMat) chose its cut and starting positions, from which r²SCAN+rVV10 relaxed it, with its middle held. A reconstruction may have been missed, and no other thickness was tried.", "The values leave out spin–orbit coupling."], "caution": "Some of these results are doubtful; see the notes after them.", "structure": {"cell": {"a": 9.733, "b": 13.697, "c": 4.817}, "sites": [["Ba", "2a", 0, 0, 0], ["Ba", "4f", 0.25, 0.25, 0.5], ["La", "2b", 0.5, 0, 0], ["Te", "4h", 0.2655, 0, 0.5], ["Te", "4i", 0, 0.2592, 0]], "relaxed_in": "r²SCAN+rVV10", "starting_structure": "a calculated one from the Alexandria database", "slab": {"atoms": 16, "thickness_A": 13.7, "surface_cell": {"a": 4.82, "b": 9.73, "gamma": 90.0}}}, "values": {"mean_surface_energy_J_per_m2": 0.44, "work_function_eV": [2.25, 2.51], "mean_tensile_surface_stress_averaged_over_directions_N_per_m": 0.5, "outer_atoms_move_out_from_slab_middle_A": [{"Te": -0.03}, {"Ba": -0.11, "La": -0.2, "Te": 0.11}]}, "ground_state": {"method": "r²SCAN+rVV10", "program": "dft", "energy_above_hull_meV_per_atom": 31, "magnetic_order": "none"}, "notes_on_the_results": {"notes": ["Those differ slightly, which adds to the error of any difference between the runs, and can by itself fail a check."]}, "run_times": {"this_property": ["The learned potential PET-OMat, first guess at the structure, which DFT may not use (8 atoms): 10 s on 4 vCPUs (AMD EPYC).", "The learned potential PET-OMat, screening and relaxations of candidate slabs, 3 runs (at most 112 atoms): from 33 s (1 face) to 2.7 min (13 faces) on 16 vCPUs (AMD EPYC), summing to 3.9 min.", "r²SCAN+rVV10 relaxation in a fixed cell, 3 runs (cell with vacuum): from 29 s (24 atoms, 16 k-points, 4 steps) to 1.7 min (32 atoms, 20 k-points, 4 steps) on 16 vCPUs (Intel Xeon), summing to 3.1 min.", "r²SCAN+rVV10 single point, 5 runs: from 19 s (8 atoms, 684 k-points) to 38 s (16 atoms, 378 k-points) on 16 vCPUs, summing to 2.6 min.", "r²SCAN+rVV10 single point (32 atoms, 42 k-points, cell with vacuum): 11 min on 16 vCPUs (Intel Xeon).", "Together these used 5.4 vCPU-hours.", "These runs were for 3 cuts of its faces together."]}}